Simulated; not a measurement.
{"title": "Al dissolved in Ta₂N", "series": ["Al in conducting nitrides, between the sites", "Al in conducting nitrides, on a metal's site", "Al in conducting nitrides, on a non-metal's site", "Guests in Ta₂N, between the sites", "Guests in Ta₂N, on the N site", "Guests in Ta₂N, on the Ta site"], "method": "Plane-wave PAW DFT in our DFT code, in a neutral periodic cell of the ideal crystal, of fixed size, at 0 K, with no zero-point energy or spin–orbit coupling. The learned potential PET-OMat-S 1.0 proposed starting structures, and gives none of the values. r²SCAN relaxed them with quicker settings: a 2×2×2 k-mesh, a smearing of 0.2 eV, coarser grids, larger cores for a host's late metals, and plane waves that fade out around 390 eV. r²SCAN's energies are single points at those structures, on a 6×6×6 mesh (interpolated from a coarser one) with that cutoff at 510 eV and a search for lower electronic and magnetic states, and are extrapolated from a smearing of 0.1 eV to none. PBEsol, RPBE and optB86b-vdW gave single points on the coarse mesh, with spin only where r²SCAN has moments and with those structures stretched to each one's own lattice, and take r²SCAN's correction for the mesh. Tantalum has 13 valence electrons.", "definitions": "A solution energy is that of putting one guest atom in the crystal, and is positive where that costs energy. The guest comes from face-centred cubic Al. A removed host atom goes to a reservoir at either of two limits. Each is where the host meets that pure element (body-centred cubic Ta; N₂ gas) or, if that comes first, where the other element's vacancies cost nothing. Each method has its own limits, which are named as in r²SCAN. These are outer bounds, which ignore antisites, the host's other compounds and any that the guest would form. A relaxation volume is by how much the defect would swell the crystal at a fixed shape (which the bulk modulus also assumes), from the cell's pressure. The strain energy is roughly what that swelling would take off the solution energy, and hasn't been taken off. A route's highest saddle includes the making of any vacancy, and so is its activation energy in equilibrium, along its easiest direction. Routes and sites that aren't listed aren't compared, and may be lower.", "known_errors": "These solution energies haven't been checked against measurements. Interstitials' barriers in compounds haven't been checked against measurements. In compounds, activation energies were on average 51% off the measured ones, and 9 of 10 were too high. That misses our mark for the values. In tests, a final mesh 1.6 times as dense moved 9 solution energies by 0.03 eV on average (0.9% of their size, and 0.06 eV at most). Cells of twice the size moved 15 solution energies by 0.05 eV on average (1.4% of their size, and 0.19 eV at most). VASP in our DFT code's place moved 9 solution energies by 0.01 eV on average (0.3% of their size, and 0.03 eV at most).", "host": {"name": "Ta₂N", "structure": "ε-Fe₂N type, a hexagonal metal with half its octahedral holes filled", "space_group": "P-31m (162)", "r²SCAN lattice constants, Å": [5.29, 5.29, 4.931], "r²SCAN bulk modulus, GPa": 298, "supercell": "108 sites, at least 11.67 Å from their images", "formation energy, eV per atom": {"r²SCAN": -1.03, "PBEsol": -1.06, "RPBE": -0.78, "optB86b-vdW": -1.03}, "r²SCAN mean Bader charges, e": {"Ta": 0.93, "N": -1.86}, "r²SCAN chemical potentials, in eV from the pure elements'": {"Ta-rich": {"Ta": 0.0, "N": -3.09}, "N-rich": {"Ta": -1.54, "N": 0.0}}}, "sites": {"on the Ta site": {"solution energy, eV": {"against pure Ta": {"r²SCAN": 1.38, "PBEsol": 1.37, "RPBE": 1.28, "optB86b-vdW": 1.36}, "Ta-rich": {"r²SCAN": 1.38, "PBEsol": 1.37, "RPBE": 1.28, "optB86b-vdW": 1.36}, "N-rich": {"r²SCAN": -0.17, "PBEsol": -0.21, "RPBE": 0.11, "optB86b-vdW": -0.18}}, "agreement": "r²SCAN, PBEsol, RPBE and optB86b-vdW put its value against pure Ta from 1.28 to 1.38 eV, a spread of 7% of r²SCAN's value.", "in r²SCAN": {"guest's nearest atoms' distances, Å": {"N": [2.17, 2.17, 2.24]}, "guest's Bader charge, e": 1.43, "guest's Bader volume, Å³": 8.8, "guest's moment, μB": 0.0, "relaxation volume, Å³": -2.1, "those distances in the perfect crystal, Å": {"N": [2.14, 2.16, 2.16]}, "guest's distance from the site, Å": 0.05, "largest move of a host atom, Å": 0.08, "strain energy of the fixed cell, eV": 0.0, "atoms around the guest (x y z from it, Å)": "N -0.85 -1.53 -1.27; N -0.85 1.54 -1.27; N 1.87 0.00 1.23; Ta -1.71 0.00 2.39; Ta 0.92 -1.52 2.37; Ta 0.92 1.52 2.37; Ta -2.58 -1.52 -0.03; Ta -2.58 1.52 -0.03; Ta -1.74 0.00 -2.50; Ta 0.04 -3.05 -0.04; Ta 0.04 3.06 -0.04; Ta 0.89 -1.51 -2.51; Ta 0.89 1.51 -2.51; Ta 2.67 -1.51 -0.02; Ta 2.67 1.51 -0.02"}}, "on the N site": {"solution energy, eV": {"against pure N": {"r²SCAN": 7.26, "PBEsol": 7.55, "RPBE": 6.47, "optB86b-vdW": 7.29}, "Ta-rich": {"r²SCAN": 4.17, "PBEsol": 4.38, "RPBE": 4.12, "optB86b-vdW": 4.2}, "N-rich": {"r²SCAN": 7.26, "PBEsol": 7.55, "RPBE": 6.47, "optB86b-vdW": 7.29}}, "agreement": "r²SCAN, PBEsol, RPBE and optB86b-vdW put its value against pure N from 6.47 to 7.55 eV, a spread of 15% of r²SCAN's value.", "in r²SCAN": {"guest's nearest atoms' distances, Å": {"Ta": [2.4, 2.4, 2.4, 2.4, 2.4, 2.4]}, "guest's Bader charge, e": 0.6, "guest's Bader volume, Å³": 9.7, "guest's moment, μB": 0.0, "relaxation volume, Å³": 15.9, "those distances in the perfect crystal, Å": {"Ta": [2.16, 2.16, 2.16, 2.16, 2.16, 2.16]}, "guest's distance from the site, Å": 0.0, "largest move of a host atom, Å": 0.29, "strain energy of the fixed cell, eV": 0.16, "atoms around the guest (x y z from it, Å)": "Ta 1.95 -0.16 -1.39; Ta -0.83 1.77 -1.39; Ta -1.12 -1.61 -1.39; Ta -1.95 -0.16 1.39; Ta 0.83 1.77 1.39; Ta 1.12 -1.61 1.40; N -2.72 -1.57 0.00; N 2.72 -1.57 0.00; N 0.00 3.14 0.00", "each Wyckoff site's energy over the lowest, with the quicker settings, eV": [["1a", 1.18], ["2d", 0.0]]}}, "added, as an interstitial": {"solution energy, eV": {"r²SCAN": 6.21, "PBEsol": 6.27, "RPBE": 6.06, "optB86b-vdW": 6.03}, "agreement": "r²SCAN, PBEsol, RPBE and optB86b-vdW put it from 6.03 to 6.27 eV, a spread of 4% of r²SCAN's value.", "in r²SCAN": {"form": "The guest is on a site of N, 0.28 Å from its centre. An atom of N (2.7 Å from the guest) lies off the sites, 2.17 Å from an atom of Ta.", "guest's nearest atoms' distances, Å": {"Ta": [2.37, 2.37, 2.37, 2.45, 2.45, 2.45], "N": [2.72]}, "guest's Bader charge, e": 0.72, "guest's Bader volume, Å³": 9.2, "guest's moment, μB": 0.0, "relaxation volume, Å³": 18.3, "atoms around the guest (x y z from it, Å)": "Ta -1.21 -1.67 -1.17; Ta -0.84 1.88 -1.17; Ta 2.05 -0.21 -1.17; Ta 0.83 1.68 1.58; Ta 1.04 -1.56 1.58; Ta -1.87 -0.12 1.58; N 0.00 0.00 2.72; N 2.72 -1.59 0.29; N 0.02 3.15 0.29; N -2.74 -1.56 0.29", "strain energy of the fixed cell, eV": 0.22}}}, "compared": {"Ta-rich": {"lowest of these sites": {"r²SCAN": "Ta site", "PBEsol": "Ta site", "RPBE": "Ta site", "optB86b-vdW": "Ta site"}, "each route's highest saddle over the guest on its lowest site, eV": {"as an interstitial": {"r²SCAN": 6.6, "PBEsol": 6.46, "RPBE": 6.34, "optB86b-vdW": 6.21}, "by Ta vacancies": {"r²SCAN": 5.96, "PBEsol": 6.23, "RPBE": 5.42, "optB86b-vdW": 6.0}}, "lowest of these routes": {"r²SCAN": "by Ta vacancies", "PBEsol": "by Ta vacancies", "RPBE": "by Ta vacancies", "optB86b-vdW": "by Ta vacancies"}}, "N-rich": {"lowest of these sites": {"r²SCAN": "Ta site", "PBEsol": "Ta site", "RPBE": "Ta site", "optB86b-vdW": "Ta site"}, "each route's highest saddle over the guest on its lowest site, eV": {"as an interstitial": {"r²SCAN": 8.14, "PBEsol": 8.04, "RPBE": 7.52, "optB86b-vdW": 7.76}, "by Ta vacancies": {"r²SCAN": 4.42, "PBEsol": 4.64, "RPBE": 4.25, "optB86b-vdW": 4.45}}, "lowest of these routes": {"r²SCAN": "by Ta vacancies", "PBEsol": "by Ta vacancies", "RPBE": "by Ta vacancies", "optB86b-vdW": "by Ta vacancies"}}}, "run_times": ["r²SCAN relaxation of the perfect supercell, in our DFT code (108 atoms): 62 s on 16 vCPUs (AMD EPYC).", "r²SCAN single points at the full cutoff, on the fine mesh with a search for lower electronic states, and on the coarse mesh, in our DFT code, 7 runs (108 to 109 atoms): 356 to 1,359 s each on 32 vCPUs (AMD EPYC, Intel Xeon).", "single points in PBEsol, RPBE, optB86b-vdW, in our DFT code, 4 runs (108 to 109 atoms): 112 to 830 s each on 8 vCPUs (AMD EPYC).", "relaxations of a reference crystal or molecule in each functional, in our DFT code, 8 runs (1 to 9 atoms): 4 to 60 s each on 8 vCPUs (AMD EPYC).", "a search for single sites' forms with the learned potential PET-OMat-S 1.0, which only proposes structures, 2 runs (108 atoms): 104 to 198 s each on 4 vCPUs (AMD EPYC).", "r²SCAN relaxations of one site, in our DFT code, 2 runs (108 atoms): 115 to 501 s each on 8 vCPUs (AMD EPYC).", "a search for forms and paths with the learned potential PET-OMat-S 1.0, which only proposes structures (109 atoms): 1,641 s on 8 vCPUs (AMD EPYC).", "a stretch of the search for the lowest path, which is many r²SCAN relaxations and elastic bands, in our DFT code, 3 runs (109 atoms): 1,220 to 3,309 s each on 16 vCPUs (AMD EPYC, Intel Xeon).", "single points in HSE06, in our DFT code (109 atoms): 51 s on one H200."]}